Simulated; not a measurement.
{"material": "amorphous Sn₄₇Zn₄₀In₁₃ oxide", "family": "amorphous oxide semiconductors", "design": {"base": "Sn", "second": "In", "second_percent": 13, "third": "Zn", "third_percent": 40, "fourth": null, "fourth_percent": 0}, "nominal_atomic_percent": {"In": 5.13, "O": 60.55, "Sn": 18.54, "Zn": 15.78}, "method": "One cell of this glass, which learned potentials quenched from the melt and DFT then relaxed. One cell's values scatter about the glass's. Springs kept the hot anions from pairing. So fast a quench leaves more disorder than a real glass has, and the composition may really crystallise or unmix. VASP then calculated the cells in r²SCAN+rVV10 at one k-point, without spin. A cell counts as relaxed if no force is over 0.15 eV/Å. A learned potential proposes how the ions follow a strain or a field, and directions in which it slides are pinned. That can leave one cell's modulus a fifth too high. The moduli are Voigt's averages, an upper bound. Neighbours are counted within 1.32 times the cation's usual distance to its three nearest anions, and their means are over the cations. The mean bond length averages each kind of bond's median. The formation energy is from the elements' crystals and molecules, whose runs had their own cutoff and k-meshes, with no correction. The electrons' responses are plain r²SCAN's. ε∞ is from our DFT code, by perturbation theory on a 3×3×3 mesh, with the cells as VASP had relaxed them. The ions' part of κ is VASP's, with Born charges from a finite field at one k-point. The spectrum is VASP's, of independent electrons on a 3×3×3 mesh, with the empty bands raised by HSE06's shift. Tauc's line is fitted where α is 30,000 to 200,000 per cm, and no gap is given where it ends well below the cells' lowest transitions. The index is at 633 nm, from our DFT code's ε∞, with that spectrum's dispersion.", "check_against_measurements": {"summary": "Against measurements on dense films and bulk glasses of oxides and oxynitrides, this method's mean error, and its root-mean-square error in a change, were: density 1% low and 5% (45 cases); Young's modulus 18% low and 21% (29 cases); index 1% high and 3% (34 cases); dielectric constant κ 3% low and 37% (76 cases); Tauc gap 13% low and 23% (31 cases, and 1 with no value). Over amorphous materials of all sorts, they were 1% high and 2% for 50 bond lengths, and 1% high and 13% for 53 coordination numbers. No formation energy or thermal conductivity was compared. Those cases had ε∞ from VASP's finite field at one k-point, so the index and κ with our DFT code's ε∞ haven't been compared with measurements.", "properties": {"density": {"bar": "met", "least_change_taken_as_resolved": "12%"}, "Young's modulus": {"bar": "missed, with an error in a change of 21% (23% among films), against a bar of 11% and 64% for predicting no change", "least_change_taken_as_resolved": "26%"}, "refractive index": {"bar": "missed, with an error in a change of 4.1% among films, against a bar of 3.5% and 19% for predicting no change", "least_change_taken_as_resolved": "7%"}, "dielectric constant κ": {"bar": "missed, with an error in a change of 37% (45% among films), against a bar of 15% and 90% for predicting no change", "least_change_taken_as_resolved": "57%"}, "mean bond length": {"bar": "missed, with an error in a change of 2.7% among films, against a bar of 2% and 22% for predicting no change", "least_change_taken_as_resolved": "4%"}, "mean coordination number": {"bar": "missed, with an error in a change of 13% (15% among films), against a bar of 10% and 69% for predicting no change", "least_change_taken_as_resolved": "17%"}}}, "atoms_in_the_cell": {"In": 6, "O": 61, "Sn": 18, "Zn": 16}, "density_g_per_cm3": 6.169, "youngs_modulus_gpa": 111.063, "mean_coordination": 5.125, "mean_bond_length_angstrom": 2.057, "formation_energy_ev_per_atom": -1.681, "static_dielectric_constant": 13.915, "refractive_index": 2.125, "bulk_modulus_gpa": 109.957, "shear_modulus_gpa": 41.701, "electronic_dielectric_constant": 4.246, "hse06_gap_between_levels_at_gamma_ev": 2.112, "failures": [], "structure_from_the_learned_potential": {"cubic_cell_side_angstrom": 10.951, "positions_angstrom": {"In": [[5.51, 6.669, 4.482], [1.536, 4.428, 0.27], [3.679, 9.312, 2.927], [7.579, 8.561, 10.075], [4.549, 8.138, 7.833], [3.488, 2.78, 8.832]], "O": [[0.733, 6.513, 2.955], [2.088, 2.63, 10.327], [10.105, 9.615, 1.663], [10.588, 0.913, 10.606], [1.873, 0.546, 4.953], [4.662, 9.992, 1.268], [9.694, 4.877, 4.973], [6.002, 7.981, 6.168], [4.237, 5.399, 3.442], [7.344, 10.237, 0.535], [9.34, 3.525, 2.902], [7.369, 5.954, 3.394], [10.826, 10.526, 7.323], [8.102, 7.734, 1.021], [6.384, 0.241, 6.323], [9.56, 1.341, 5.471], [9.148, 8.202, 3.624], [10.621, 2.659, 7.569], [6.372, 8.511, 3.42], [3.879, 10.218, 7.451], [3.552, 7.778, 4.377], [0.975, 6.382, 10.373], [6.239, 4.265, 1.67], [4.235, 0.763, 9.691], [5.504, 6.276, 8.267], [2.014, 1.379, 7.864], [1.574, 9.606, 2.595], [0.479, 8.422, 5.166], [1.452, 5.631, 6.344], [8.652, 5.109, 0.486], [10.936, 1.154, 2.877], [9.059, 9.894, 9.458], [6.622, 5.245, 5.725], [1.533, 9.863, 10.461], [8.569, 1.435, 1.534], [7.817, 10.739, 3.638], [5.239, 3.816, 9.848], [8.007, 4.437, 8.228], [1.455, 3.839, 2.385], [5.819, 6.774, 0.144], [3.524, 4.913, 0.748], [10.703, 5.31, 8.162], [8.245, 6.873, 9.064], [3.698, 2.633, 3.79], [10.557, 3.791, 10.469], [3.625, 7.571, 9.791], [2.635, 7.729, 7.3], [7.524, 1.026, 8.576], [2.877, 4.951, 8.877], [0.894, 2.943, 5.154], [5.095, 1.961, 1.724], [7.091, 2.385, 3.915], [5.974, 9.312, 8.943], [8.421, 9.631, 6.196], [8.907, 7.008, 6.426], [2.34, 1.049, 1.707], [3.175, 7.691, 1.537], [0.089, 8.007, 8.265], [4.764, 10.605, 4.326], [7.809, 2.558, 10.496], [5.255, 2.25, 7.709]], "Sn": [[0.104, 8.414, 3.158], [8.983, 1.552, 3.547], [8.561, 0.601, 10.526], [9.397, 5.281, 9.619], [6.662, 9.661, 5.081], [7.265, 6.259, 7.316], [10.927, 4.301, 6.4], [4.351, 3.825, 2.245], [4.477, 5.681, 9.973], [0.679, 0.007, 1.244], [5.572, 0.211, 8.184], [10.09, 8.681, 6.64], [1.49, 6.435, 8.323], [0.542, 1.223, 6.357], [6.765, 3.014, 8.84], [1.774, 2.061, 3.451], [7.171, 6.003, 1.419], [8.033, 9.305, 2.249]], "Zn": [[7.635, 4.176, 4.327], [4.67, 8.394, 0.332], [0.45, 2.283, 9.343], [10.945, 9.732, 9.233], [2.702, 6.4, 2.862], [1.985, 7.946, 0.055], [9.432, 3.272, 1.008], [10.865, 4.692, 3.304], [4.023, 0.737, 0.68], [8.815, 6.59, 4.562], [8.381, 0.541, 6.789], [5.37, 1.449, 3.777], [2.077, 7.297, 5.506], [3.44, 10.831, 5.726], [2.585, 10.803, 8.979], [6.894, 2.461, 1.359]]}}, "structure_relaxed_by_dft": {"cubic_cell_side_angstrom": 10.927, "positions_angstrom": {"In": [[5.495, 6.663, 4.488], [1.541, 4.349, 0.295], [3.656, 9.303, 2.905], [7.53, 8.536, 10.07], [4.567, 8.129, 7.8], [3.501, 2.776, 8.773]], "O": [[0.703, 6.484, 2.917], [2.099, 2.59, 10.265], [10.081, 9.588, 1.636], [10.56, 0.917, 10.581], [1.862, 0.521, 4.923], [4.619, 9.978, 1.24], [9.598, 4.818, 4.974], [5.964, 8.003, 6.128], [4.231, 5.38, 3.444], [7.293, 10.209, 0.539], [9.33, 3.507, 2.857], [7.325, 5.923, 3.409], [10.817, 10.492, 7.309], [8.111, 7.709, 1.026], [6.369, 0.27, 6.293], [9.552, 1.332, 5.458], [9.124, 8.189, 3.621], [10.604, 2.623, 7.553], [6.354, 8.501, 3.383], [3.886, 10.187, 7.451], [3.547, 7.751, 4.314], [0.771, 6.329, 10.347], [6.216, 4.254, 1.626], [4.251, 0.79, 9.655], [5.556, 6.308, 8.309], [2.08, 1.37, 7.772], [1.557, 9.615, 2.613], [0.472, 8.404, 5.141], [1.425, 5.606, 6.252], [8.651, 5.129, 0.494], [10.92, 1.146, 2.878], [9.04, 9.85, 9.458], [6.59, 5.242, 5.767], [1.53, 9.852, 10.423], [8.56, 1.374, 1.55], [7.817, 10.719, 3.648], [5.224, 3.821, 9.817], [8.065, 4.435, 8.262], [1.48, 3.84, 2.404], [5.78, 6.795, 0.174], [3.5, 4.908, 0.755], [10.725, 5.262, 8.128], [8.32, 6.898, 9.078], [3.695, 2.624, 3.817], [10.56, 3.788, 10.472], [3.532, 7.523, 9.743], [2.684, 7.665, 7.214], [7.536, 1.03, 8.568], [2.848, 4.949, 8.873], [0.889, 2.934, 5.138], [5.073, 1.948, 1.739], [7.071, 2.385, 3.888], [5.951, 9.306, 8.942], [8.398, 9.613, 6.2], [8.904, 6.98, 6.425], [2.332, 1.068, 1.696], [3.074, 7.685, 1.492], [0.131, 7.975, 8.236], [4.737, 10.572, 4.319], [7.771, 2.532, 10.527], [5.3, 2.28, 7.692]], "Sn": [[0.097, 8.392, 3.135], [8.982, 1.557, 3.54], [8.536, 0.579, 10.515], [9.643, 5.509, 9.751], [6.647, 9.649, 5.063], [7.328, 6.168, 7.377], [10.872, 4.272, 6.374], [4.346, 3.809, 2.254], [4.47, 5.675, 9.963], [0.67, 0.02, 1.242], [5.581, 0.233, 8.16], [10.068, 8.659, 6.622], [1.516, 6.403, 8.225], [0.557, 1.209, 6.338], [6.8, 3.045, 8.85], [1.777, 2.055, 3.455], [7.154, 5.993, 1.429], [8.003, 9.291, 2.244]], "Zn": [[7.583, 4.157, 4.392], [4.578, 8.389, 0.295], [0.422, 2.289, 9.325], [10.919, 9.722, 9.205], [2.694, 6.357, 2.81], [1.875, 7.909, 0.018], [9.341, 3.267, 0.95], [10.814, 4.688, 3.277], [3.999, 0.759, 0.657], [8.778, 6.575, 4.555], [8.367, 0.556, 6.779], [5.348, 1.434, 3.799], [2.078, 7.274, 5.43], [3.42, 10.804, 5.734], [2.595, 10.79, 8.959], [6.886, 2.418, 1.44]]}}, "run_times": ["r²SCAN response to a field in our DFT code, 4 runs (99 to 104 atoms): 31 to 35 s each on one H100."]}